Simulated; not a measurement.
{"formula": "Cu3MoCl9", "space_group": "Cc", "property": "magnetic ground state among collinear orders", "method": {"name": "r²SCAN+rVV10", "program": "dft", "known_error": "On oxides and halides that come out as metals without a U in our tests, it told rightly whether a magnet has a net moment or is an antiferromagnet in 25 of 44, and gave moments to 32 of 38 that have no magnetic order. Its competing phases and elements may have used any of our builds. Put on one zero, their energies agreed within 0.13 meV per atom in nine of ten, but about one magnetic run in fifty ended in another state."}, "notes": ["The moments are spins alone, and a site's is that within a sphere whose radius is about 0.4 of its atom's shortest bond. That holds only a third to three quarters of a 4d or 5d ion's spin.", "A label such as Cu1 counts that element's sites, in the structure's order.", "The polarisation is averaged over about 0.1 eV.", "r²SCAN binds monovalent Cu in halides too weakly against divalent Cu and the metal, by 0.3 to 0.5 eV for each Cu atom in our tests against measurement. So it makes the real CuCl, CuBr and CuI unstable, and halides with less Cu too stable.", "Without a U, r²SCAN+rVV10 can turn an insulating oxide or halide with moments into a metal.", "r²SCAN+rVV10 can give a metal moments that are too large, or that the real one lacks, and can choose the wrong order."], "caution": "Some of these results are doubtful; see the notes after them.", "structure": {"cell": {"a": 15.535, "b": 8.823, "c": 12.158, "beta": 129.04}, "sites": [["Cu", "4a", 0, 0.0514, 0], ["Cu", "4a", 0.0639, 0.3453, 0.8752], ["Cu", "4a", 0.3838, 0.1485, 0.6244], ["Mo", "4a", 0.2064, 0.3286, 0.6971], ["Cl", "4a", 0.0491, 0.1798, 0.6131], ["Cl", "4a", 0.0718, 0.4777, 0.0484], ["Cl", "4a", 0.1187, 0.1178, 0.9678], ["Cl", "4a", 0.2082, 0.4213, 0.8829], ["Cl", "4a", 0.2104, 0.2426, 0.5159], ["Cl", "4a", 0.3226, 0.1379, 0.8384], ["Cl", "4a", 0.344, 0.489, 0.2667], ["Cl", "4a", 0.3994, 0.0886, 0.1745], ["Cl", "4a", 0.4802, 0.3411, 0.6494]], "relaxed_in": "r²SCAN+rVV10", "starting_structure": "a calculated one from the Alexandria database"}, "values": {"magnetic_order": "ferrimagnetic", "kind_of_order_is_decided_in_this_method": true, "net_moment_μB_per_formula_unit": 0.0, "site_moments_μB": {"Cu1": -0.31, "Cu2": -0.37, "Cu3": -0.33, "Mo": 1.01, "Cl1": -0.03, "Cl3": -0.1, "Cl4": -0.03, "Cl5": -0.04, "Cl8": -0.07, "Cl9": -0.06}, "spin_polarisation_at_fermi_level_percent": 100, "whole_band_gap_of_the_insulating_spin_eV": 1.48, "list_of_orders": [{"order": "the ground state's order (spins opposed in all of the Cu2–Mo pairs at 3.95 Å, all at 4.19 Å and all at 6.21 Å)", "energy_meV_per_magnetic_atom": 0}, {"order": "spins opposed in all of the Cu2–Mo pairs at 3.95 Å, all at 4.19 Å and none at 6.21 Å", "energy_meV_per_magnetic_atom": 46}, {"order": "spins opposed in all of the Cu2–Mo pairs at 3.95 Å, all at 4.19 Å and half at 6.21 Å", "energy_meV_per_magnetic_atom": 61}, {"order": "spins opposed in all of the Cu2–Mo pairs at 3.95 Å, none at 4.19 Å and all at 6.21 Å", "energy_meV_per_magnetic_atom": 66}]}, "ground_state": {"method": "r²SCAN+rVV10", "program": "dft", "energy_above_hull_meV_per_atom": 94}, "notes_on_the_results": {"notes": ["By their coarse meshes of k-points, the list's energies can be several meV off.", "This is the lowest state found from 69 collinear starts. The list's distances and energies, per Mo, are from rougher runs with fewer k-points, on the structure relaxed from parallel spins. Some spins of a parallel start turned over by themselves, so there is no relaxed parallel state to compare with. The list leaves out further states, from +71 up.", "It is a half-metal, with its gap in the spin of the negative moments."]}}